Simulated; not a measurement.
{"material": "amorphous W₇₆Mo₂₄", "nominal_atomic_percent": {"Mo": 24.0, "W": 76.0}, "how_its_cells_were_made": "The learned potential PET-MAD-S 1.6 cooled 6 melts of about 100 atoms (starting temperature 3000 to 3200 K) at 23 to 76 K/ps, with its pressure corrected to DFT's, to 45% of their starting temperature, and then to 300 K in a few ps. VASP, in r²SCAN at one k-point, without spin, then relaxed each glass's atoms and volume at 0 K. So fast a quench leaves more disorder than a real glass has, and the composition may really crystallise or unmix.", "cells": 4, "density": {"method": "The volume that VASP's r²SCAN gave after the learned potential's quench.", "known_error": "Against 31 measured amorphous metals it was 3% high on average, and its root-mean-square error in a change was 9%.", "g_per_cm3": 16.5}, "resistivity": {"method": "Calculated by the Kubo–Greenwood formula, in r²SCAN without spin, by our plane-wave PAW DFT code, at 500 eV on a shifted 3×3×3 mesh. The formula's delta function is broadened to a half-width of 0.1 eV at 1/e of its height. The cells' conductivities are averaged over the axes and then over the cells. The structure is VASP's relaxed one, with no thermal motion, so the temperature enters only by the Fermi function. Spin–orbit coupling, localisation beyond the cell, and a real sample's impurities, voids and surfaces are left out.", "known_error": "It narrowly missed our bar on 93 measured amorphous metals with under 40% of Mn, Fe and Co. It was about 10% low on average, and the root-mean-square error of the logarithm was 26% (32% among films), against 53% for one constant. By a split made afterwards, the 71 that are based on transition metals give 21% against 28%, with 83% of clearly different pairs in the right order, where our bar is 85%. All ten that measure over 300 µΩ cm came out at 0.4 to 0.7 of that. Only one of the 93 held nitrogen, and none was a boride or phosphide of an early transition metal.", "numerical_tests": "In tests on other cells, a 4×4×4 mesh moved seven resistivities by −2 to +7%. In PBEsol, 200 atoms moved three glasses' by about 1%, and raised a better conductor's by 19%. Our own sum on VASP's matrix elements agreed within 3% in three cells, in r²SCAN and PBEsol.", "cautions": ["Some of these results are doubtful; see the notes after them."], "at_300_k_microohm_cm": 126.0, "its_standard_error_over_the_cells": 7.0, "by_cell_microohm_cm": {"1": 124.0, "2": 146.0, "3": 120.0, "4": 117.0}, "at_other_broadenings_microohm_cm": {"0.05 eV": 127.0, "0.2 eV": 122.0, "0.4 eV": 117.0}, "notes_on_the_results": {"cautions": ["In cells 1, 2 and 3, Bragg reflections are stronger than in most of our glasses, and such partial order can lower the resistivity.", "In cell 2, the program found no broadening at which the conductivity is level at 300 K.", "Among the checked alloys that were calculated at 100 to 200 µΩ cm, one constant did as well as this method (22%), so a small difference from another such alloy may not be real."]}}, "thermal_conductivity": {"method": "The electrons' part is from the same Kubo–Greenwood sums, in r²SCAN without spin, by our plane-wave PAW DFT code. The vibrations' part is by the harmonic theory of Allen and Feldman, in r²SCAN without spin, by our plane-wave PAW DFT code. That relaxed the atoms of cells 1 and 2 again, and found the force constants by perturbation theory, at 500 eV and Γ with the levels smeared by 0.2 eV. They were interpolated to 4×4×4 wavevectors, and the theory's delta function was given a standard deviation of 0.46 to 0.47 meV. The structure is frozen at every temperature. Anharmonicity and the long free paths of sound waves are left out.", "known_error": "It failed our check on 17 totals from laboratories, with a root-mean-square error of the logarithm of 44%, against 42% for a guess from one resistivity for all. Without one paper's three Fe–Sn films, whose values are indirect, those are 27 and 39%. By a split made afterwards, the seven non-magnetic ones, all bulk glasses of Zr or Pd, give 9 and 15%, but are too few to judge by. The electrons' part has the resistivity's error. In five non-magnetic glasses the vibrations' part was 0.4 to 0.8 of what the measured total leaves after the Wiedemann–Franz law. Only room temperature was compared.", "total_at_300_k_w_per_m_k": 6.5, "electrons_part_at_300_k_w_per_m_k": 5.88, "their_lorenz_number_v2_per_k2": 2.46e-08, "vibrations_part_at_300_k_w_per_m_k": 0.62, "total_by_temperature_w_per_m_k": {"100 K": 2.45, "150 K": 3.49, "200 K": 4.49, "250 K": 5.49, "300 K": 6.5, "400 K": 8.54, "500 K": 10.6, "600 K": 12.7}}, "thermopower": {"method": "The same Kubo–Greenwood sums, in r²SCAN without spin, by our plane-wave PAW DFT code.", "known_error": "It isn't converged in the mesh or the broadening, and halving or doubling that flipped its sign in about a third of 270 alloys. In three papers' nine glasses, eight of them based on Ca or Ga, its sign was right, and its root-mean-square error was 4 µV/K, against 6 for guessing zero. It didn't follow their changes with composition.", "at_300_k_microvolt_per_k": -2.2, "its_standard_error_over_the_cells": 1.0, "at_other_broadenings_microvolt_per_k": {"0.05 eV": -1.6, "0.2 eV": -0.4}}, "density_of_states": {"method": "Our sums over the same levels, in r²SCAN without spin, by our plane-wave PAW DFT code, each broadened by exp(−x²/s²) with s = 0.15 eV, and counting both spins.", "known_error": "It wasn't checked against measurements. A measured Sommerfeld coefficient is larger than the bare one, by the electrons' coupling to vibrations and spins.", "at_the_fermi_level_per_ev_and_atom": 0.71, "bare_sommerfeld_coefficient_mj_per_k2_and_mole_of_atoms": 1.7, "by_depth_below_the_fermi_level_per_ev_and_atom": {"0.5 eV": 0.83, "1 eV": 0.94, "1.5 eV": 1.0, "2 eV": 1.14, "2.5 eV": 1.32, "3 eV": 1.39, "3.5 eV": 1.13, "4 eV": 0.68, "4.5 eV": 0.73, "5 eV": 0.88, "5.5 eV": 0.78, "6 eV": 0.31, "6.5 eV": 0.14, "7 eV": 0.13, "7.5 eV": 0.09, "8 eV": 0.07}}, "thermodynamics": {"method": "Our harmonic sums over the modes of cells 1 and 2, in r²SCAN without spin, by our plane-wave PAW DFT code, at constant volume and with no part for electrons or spins.", "known_error": "They weren't checked against measurements. They leave out anharmonicity, expansion, the glass transition and the configurational entropy.", "heat_capacity_j_per_g_k": {"100 K": 0.107, "150 K": 0.129, "200 K": 0.139, "250 K": 0.144, "300 K": 0.147, "400 K": 0.149, "500 K": 0.151, "600 K": 0.152}, "vibrational_entropy_at_300_k_j_per_k_and_mole_of_atoms": 36.9, "zero_point_energy_mev_per_atom": 26.8}, "notes_on_the_results": {"remarks": ["2 of the 6 melts showed Bragg peaks at first, and ended amorphous only when cooled again, faster.", "2 of the 6 melts ended with crystallites or stacked layers, and are left out."]}, "run_times": ["r²SCAN ground state and Kubo–Greenwood sums in our DFT code, 4 runs (100 atoms): 311 to 400 s each on 16 vCPUs (AMD EPYC).", "r²SCAN relaxation, perturbation theory and Allen–Feldman sums in our DFT code, 2 runs (100 atoms): 854 to 873 s each on 16 vCPUs (AMD EPYC)."]}